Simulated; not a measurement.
{"formula": "CaV2O6", "space_group": "C2/m", "property": "surface energy and band edges", "of": {"face": "(0 1 0)", "termination": "CaV2O6, with CaV2O6 at 1.82 Å beneath it as cut"}, "method": {"name": "r²SCAN on a slab, with HSE06 for the band edges that are marked so", "program": "dft", "known_error": "In our tests on ten faces, ionisation energies were on average 0.4 eV off in HSE06 and 0.8 in r²SCAN, and up to 1.1 and 1.7 too low (MgO), and seven faces' affinities 0.3 and 0.4 eV off on average, and up to 0.9 and 1.2; the surface energy is untested."}, "notes": ["The band edges are the crystal's own, and leave out the face's states in the gap.", "The cut breaks 5.7 Ca–O (2.35 Å) and 5.7 V–O (1.90 Å) bonds per nm², for the two new faces together.", "The slab is bare and stoichiometric. A learned potential (PET-OMat) chose its cut and starting positions, from which r²SCAN relaxed it, with its middle held. A reconstruction may have been missed.", "The remaining notes are on the crystal's structure and ground state.", "In our tests on thirteen oxides of pentavalent V, the gap in r²SCAN was from 13% narrower than the measured one to 30% wider, and more often wider."], "caution": "Some of these results are doubtful; see the notes after them.", "structure": {"cell": {"a": 10.114, "b": 3.636, "c": 7.132, "beta": 103.49}, "sites": [["Ca", "2a", 0, 0, 0], ["V", "4i", 0.2363, 0, 0.6712], ["O", "4i", 0.0903, 0, 0.7284], ["O", "4i", 0.246, 0, 0.3964], ["O", "4i", 0.3601, 0, 0.8739]], "relaxed_in": "r²SCAN", "starting_structure": "a calculated one from the Materials Project", "slab": {"atoms": 81, "thickness_A": 16.4, "surface_cell": {"a": 7.13, "b": 10.11, "gamma": 76.5}}}, "values": {"surface_energy_J_per_m2": 0.66, "ionisation_energy_eV": 7.6, "electron_affinity_eV": 4.4, "ionisation_energy_hse06_eV": 8.4, "electron_affinity_hse06_eV": 3.89, "gap_at_face_eV": 2.92, "filled_surface_states_above_valence_top_eV": 0.28, "tensile_surface_stress_averaged_over_directions_N_per_m": 0.8, "outer_atoms_move_out_from_slab_middle_A": {"O": {"least": 0.03, "greatest": 0.41}, "V": -0.14, "Ca": 0.04}}, "ground_state": {"method": "r²SCAN", "program": "dft", "energy_above_hull_meV_per_atom": 0, "magnetic_order": "none"}, "notes_on_the_results": {"notes": ["The surface stress isn't converged with thickness: a thinner slab gives 1.0 N/m.", "The remaining notes are on the crystal's structure and ground state.", "Only estimates put some other structures of this formula higher, so one may still be lower. They rest partly on a stored DFT result in the DFT code's r²SCAN, and partly on a structure that a learned potential relaxed, and DFT didn't."]}, "run_times": {"this_property": ["The learned potential PET-OMat, first guess at the structure, which DFT may not use (9 atoms): 9 s on 4 vCPUs (Intel Xeon).", "The learned potential PET-OMat, screening and relaxations of candidate slabs, 3 runs (at most 128 atoms): from 67 s (1 face) to 5.8 min (14 faces) on 16 vCPUs, summing to 8.4 min.", "r²SCAN relaxation in a fixed cell, 6 runs (cell with vacuum): from 73 s (27 atoms, 15 k-points, 5 steps) to 5.8 min (81 atoms, 6 k-points, 9 steps) on 16 vCPUs, summing to 16 min.", "r²SCAN single point, 7 runs: from 5 s (9 atoms, 108 k-points) to 1.8 min (54 atoms, 4 k-points, cell with vacuum) on 4 vCPUs, summing to 2.8 min.", "r²SCAN single point, 5 runs (cell with vacuum): from 14 s (36 atoms, 12 k-points) to 46 s (54 atoms, 12 k-points) on 16 vCPUs, summing to 3.0 min.", "r²SCAN single point with band energies, 3 runs (cell with vacuum): from 87 s (45 atoms, 18 k-points, bands at 32 k-points) to 2.9 min (81 atoms, 6 k-points, bands at 17 k-points) on 16 vCPUs, summing to 5.8 min.", "r²SCAN single point with band energies, 2 runs (9 atoms, bands at 1 k-point): 3 s (50 k-points) and 3 s (60 k-points) on 4 vCPUs (AMD EPYC).", "HSE06 single point with band energies (9 atoms, 50 k-points, bands at 4 k-points): 18 s on 16 vCPUs (AMD EPYC).", "HSE06 single point, 3 runs (cell with vacuum): from 3.1 min (27 atoms, 8 k-points) to 12 min (54 atoms, 4 k-points) on 16 vCPUs (Intel Xeon), summing to 21 min.", "Together these used 15 vCPU-hours.", "These runs were for 3 cuts of its faces together."]}}